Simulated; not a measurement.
{"formula": "Li4SnRuO6", "space_group": "C2", "property": "magnetic ground state among collinear orders", "method": {"name": "r²SCAN", "program": "dft", "known_error": "On insulators without a U in our tests, it told rightly whether a magnet has a net moment or is an antiferromagnet in 124 of 135, missed measured ordered moments by 0.4 μB on average, and gave an order to 9 of 22 that really have none. Its competing phases and elements may have used any of our builds. Put on one zero, their energies agreed within 0.13 meV per atom in nine of ten, but about one magnetic run in fifty ended in another state."}, "notes": ["The moments are spins alone, and a site's is that within a sphere whose radius is about 0.4 of its atom's shortest bond. That holds only a third to three quarters of a 4d or 5d ion's spin.", "A label such as O1 counts that element's sites, in the structure's order.", "The values with spin–orbit coupling rest on a further run, with no atom moved and the spins started along c. All the others leave it out.", "The magnetic orders were compared without spin–orbit coupling, which is strong on Ru, and can change which is lowest."], "caution": "Some of these results are doubtful; see the notes after them.", "structure": {"cell": {"a": 5.244, "b": 9.032, "c": 5.148, "beta": 109.78}, "sites": [["Li", "2a", 0, 0, 0], ["Li", "2a", 0, 0.3172, 0], ["Li", "2a", 0, 0.687, 0], ["Li", "2b", 0, 0.167, 0.5], ["Sn", "2b", 0, 0.4985, 0.5], ["Ru", "2b", 0, 0.8337, 0.5], ["O", "4c", 0.2275, 0.6692, 0.7364], ["O", "4c", 0.2445, 0.8383, 0.2653], ["O", "4c", 0.2441, 0.9862, 0.7314]], "relaxed_in": "r²SCAN", "starting_structure": "a calculated one from the Open Quantum Materials Database"}, "values": {"magnetic_order": "ferromagnetic", "kind_of_order_is_decided_in_this_method": false, "net_moment_μB_per_formula_unit": 2.0, "magnetisation_T": 0.2, "site_moments_μB": {"Ru": 1.15, "O1": [0.11, 0.01], "O2": [0.07, 0.01], "O3": [0.13, 0.07]}, "with_spin_orbit": {"sizes_of_spin_moments_μB": {"Ru": 1.14}, "net_spin_moment_μB_per_formula_unit": 1.99}, "without_it_on_the_same_k_points": {"sizes_of_spin_moments_μB": {"Ru": 1.15}, "net_spin_moment_μB_per_formula_unit": 2.0}, "list_of_orders_from_another_structure_or_filling": [{"order": "spins opposed in none of the Ru–Ru pairs at 5.15 Å and half at 5.21 Å", "energy_meV_per_magnetic_atom": -4.7}, {"order": "spins opposed in all of the Ru–Ru pairs at 5.15 Å and half at 5.21 Å", "energy_meV_per_magnetic_atom": -2.6}, {"order": "spins opposed in all of the Ru–Ru pairs at 5.15 Å and none at 5.21 Å", "energy_meV_per_magnetic_atom": -0.8}, {"order": "spins opposed in all of the Ru–Ru pairs at 5.15 Å and all at 5.21 Å", "energy_meV_per_magnetic_atom": -0.7}, {"order": "parallel spins", "energy_meV_per_magnetic_atom": 0}]}, "ground_state": {"method": "r²SCAN", "program": "dft", "energy_above_hull_meV_per_atom": 20}, "notes_on_the_results": {"notes": ["By their coarse meshes of k-points, the list's energies can be several meV off.", "The runs in the list of orders had another structure, spin state or filling of the orbitals than the ground state, so their energies don't measure the coupling of its spins.", "The magnetic order is undecided, since an order that lay near or below parallel spins in rougher runs has no final run on this structure. The values are for the lowest that has one.", "This is the lowest state found from seven collinear starts. The list's distances and energies, per Ru, are from rougher runs with fewer k-points, on the structure to which parallel spins first relaxed. With the two compared states relaxed and with the full k-points, the best other state lies 2.8 meV per Ru higher. The list leaves out further states, from −0.2 up. In the list, the state at 0 is a metal.", "Parallel spins gain 43 meV per Ru by a distortion that changes the crystal's symmetry, to which an opposed order led.", "A distortion to a lower symmetry strains the crystal by up to 0.8% and shifts atoms by up to 0.05 Å, which is averaged out in the structure that is given. Before that averaging, Ru has 6 O at 1.95 to 2.08 Å.", "Another order, which lay 2.6 meV per Ru below parallel spins in the rougher runs, has no final run on this state's structure. So their lead may be smaller.", "Without a U, the gap in r²SCAN of a compound with moments on an open d shell can be several times too narrow."]}}